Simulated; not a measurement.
{"formula": "BaAu6Ga", "space_group": "R-3m", "property": "Mössbauer parameters", "of": {"nucleus": "197Au"}, "method": {"name": "r²SCAN", "program": "dft", "known_error": "Those of linear gold(I) were 11 to 38% too small, and those of square-planar gold(III) up to 1.9 mm/s off, most of all where the measured one is near zero."}, "notes": ["Spin–orbit coupling is left out, which can move the gradients at and beside Au. In our tests it moved some heavy elements' by next to nothing, and Bi's in Bi₂Se₃ by over half.", "The line was fitted to shifts from −1.47 to +2.45 mm/s, so one outside that range may be further off."], "values": {"sites": {"Au": {"isomer_shift_mm_per_s": null, "quadrupole_splitting_mm_per_s": -1.67, "Vzz_1e21_V_per_m2": -15.6, "asymmetry": 0.25, "Vzz_axis": "towards a neighbouring Ga"}}}, "structure": {"cell": {"a": 6.914, "c": 13.107}, "sites": [["Ba", "3a", 0, 0, 0], ["Au", "18h", 0.1326, 0.8674, 0.2304], ["Ga", "3b", 0, 0, 0.5]], "relaxed_in": "r²SCAN", "starting_structure": "a calculated one from the Alexandria database"}, "ground_state": {"method": "r²SCAN", "program": "dft", "energy_above_hull_meV_per_atom": 48, "magnetic_order": "none"}, "notes_on_the_results": {"notes": ["The parameters are for atoms at rest. Velocities are for the γ ray of 77.3 keV. The splitting has the sign of eQVzz, for the ground level's tabulated quadrupole moment Q of +547 mb (Stone, IAEA, INDC(NDS)-0833, 2021).", "At Au the isomer shift comes out as +3.02 mm/s.", "By Löwdin's projections in the DFT code, Au's d orbitals hold 9.73 electrons, and dxy + dx²−y² − (dxz + dyz)/2 − dz² is +0.08, with z along the axis of Vzz. These counts move charge from anions to cations, so they compare only between sites with like neighbours, and to about 0.03 electron. A positive imbalance makes Vzz more positive, but uneven p orbitals, which aren't counted, often outweigh it.", "The isomer shift is against a source in Pt, from the density at the nucleus by a straight line that is fitted to the measured shifts of 12 sites. It misses those by nearly a fifth of their range, so the shift isn't given as a value."]}, "run_times": {"this_property": ["r²SCAN single point with electric field gradients (8 atoms, 2,160 k-points): 1.7 min on 4 vCPUs (Intel Xeon).", "r²SCAN single point with electric field gradients on a coarser k-mesh as a check (8 atoms, 11×11×11 k-mesh): 41 s on 4 vCPUs (Intel Xeon).", "r²SCAN single point (8 atoms, 676 k-points): 31 s on 4 vCPUs (AMD EPYC).", "Together these used 12 vCPU-minutes."]}}